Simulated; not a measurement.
{"formula": "YNiGaAl3", "space_group": "Cmcm", "property": "relaxed structure and formation energy", "method": {"name": "r²SCAN", "program": "dft", "known_error": "On alloys and other crystals with few anions or none in our tests, it missed measured formation enthalpies by 0.05 eV per atom and volumes by 1.5% on average. Its competing phases and elements may have used any of our builds. Put on one zero, their energies agreed within 0.13 meV per atom in nine of ten, but about one magnetic run in fifty ended in another state."}, "notes": ["A learned potential took the relaxation's first steps, and DFT finished it. No distortion of lower symmetry was looked for, except any that an order of spins or orbitals brings, so the crystal may be unstable against one.", "The hull is built from a list of measured and predicted phases of these elements, in the same method. Most of those were relaxed by a learned potential and then loosely by DFT, which in a few left the potential's cell as it was.", "In our tests the cohesive energies of 22 transition metals missed by 0.4 eV per atom on average, and a compound carries its elements' errors in proportion.", "The states at the Fermi level are averaged over about 0.1 eV.", "A label such as Al1 counts that element's sites, in the structure's order.", "Our list of phases has no other structure of this formula, so none was compared."], "values": {"formation_energy_eV_per_atom": -0.586, "energy_above_hull_meV_per_atom": 42, "cohesive_energy_eV_per_atom": 4.32, "band_gap_eV": 0.0, "states_at_fermi_level_per_eV_per_atom": 0.32, "unenhanced_sommerfeld_coefficient_mJ_per_K2_per_mol_of_atoms": 0.75, "density_g_per_cm3": 4.86, "volume_Å3_per_atom": 16.97, "magnetic_order": "none", "dimensions_of_bonding": 3, "is_polar": false, "nearest_neighbours_Å": {"Ni–Ga": 2.31, "Ni–Al": 2.38, "Ga–Al": 2.84, "Y–Ga": 2.92}, "neighbours": {"Y": "3 Ga (1 at 2.92 and 2 at 3.36 Å), 10 Al (4 at 3.05, 4 at 3.16 and 2 at 3.23 Å) and 2 Ni at 3.15 Å", "Ni": "1 Ga at 2.31 Å, 6 Al (2 at 2.38 and 4 at 2.46 Å) and 2 Y at 3.15 Å", "Ga": "1 Ni at 2.31 Å, 8 Al (4 at 2.84 and 4 at 2.99 Å) and 3 Y (1 at 2.92 and 2 at 3.36 Å) [distorted cuboctahedron]", "Al1": "4 Ga at 2.84 Å, 4 Al (2 at 2.92 and 2 at 3.29 Å) and 4 Y at 3.16 Å [cuboctahedron]", "Al2": "3 Ni (1 at 2.38 and 2 at 2.46 Å), 4 Al (1 at 2.60, 2 at 2.82 and 1 at 2.92 Å), 2 Ga at 2.99 Å and 3 Y (2 at 3.05 and 1 at 3.23 Å)"}, "shortest_distances_of_other_pairs_Å": {"Ni–Ni": 3.94, "Ga–Ga": 3.99}, "lowest_mixture_of_other_formulas": [{"formula": "YNiAl4", "space_group": "Cmcm", "share_of_atoms": 0.375, "formation_energy_eV_per_atom": -0.582, "structure_is_from": "the Materials Project"}, {"formula": "YNi3Al9", "space_group": "R32", "share_of_atoms": 0.271, "formation_energy_eV_per_atom": -0.553, "structure_is_by_analogy": true}, {"formula": "YGa2", "space_group": "P6/mmm", "share_of_atoms": 0.25, "formation_energy_eV_per_atom": -0.773, "structure_is_from": "the Materials Project"}, {"formula": "Ni2Al3", "space_group": "P-3m1", "share_of_atoms": 0.104, "formation_energy_eV_per_atom": -0.64, "structure_is_from": "the Materials Project"}], "energy_above_that_mixture_meV_per_atom": 42}, "structure": {"cell": {"a": 4.041, "b": 15.302, "c": 6.587}, "sites": [["Y", "4c", 0, 0.3829, 0.25], ["Ni", "4c", 0, 0.7251, 0.25], ["Ga", "4c", 0, 0.5739, 0.25], ["Al", "4a", 0, 0, 0], ["Al", "8f", 0, 0.1898, 0.0528]], "relaxed_in": "r²SCAN", "before_relaxation": {"source": "a calculated one from the Open Quantum Materials Database", "space_group": "Cmcm", "cell": {"a": 4.072, "b": 15.349, "c": 6.633}, "sites": [["Y", "4c", 0, 0.3822, 0.25], ["Ni", "4c", 0, 0.7251, 0.25], ["Ga", "4c", 0, 0.5724, 0.25], ["Al", "4a", 0, 0, 0], ["Al", "8f", 0, 0.1885, 0.0524]]}}, "notes_on_the_results": {"notes": ["The formation energy is relative to hcp Y (ferromagnetic in r²SCAN, unlike the real metal; the moments lower that metal by about 40 meV per Y atom), ferromagnetic fcc Ni, α-Ga and fcc Al.", "No lower state came from starting with parallel or opposed spins."]}, "run_times": {"relaxation_and_ground_state": ["The learned potential PET-OMat, first guess at the structure, which DFT may not use (12 atoms): 9 s on 4 vCPUs (AMD EPYC).", "r²SCAN single point, 8 runs (12 atoms): from 7 s (162 k-points, light settings) to 34 s (162 k-points, spin-polarised, light settings) on 4 vCPUs, summing to 2.2 min.", "r²SCAN single point, 5 runs: from 8 s (12 atoms, 480 k-points) to 18 s (24 atoms, 96 k-points, spin-polarised, light settings) on 16 vCPUs (AMD EPYC), summing to 71 s.", "r²SCAN relaxation, 2 runs (12 atoms): 9 s (200 k-points, 5 steps) and 15 s (480 k-points, 4 steps) on 16 vCPUs.", "r²SCAN single point with band energies (12 atoms, 240 k-points, bands at 217 k-points): 8 s on 16 vCPUs (AMD EPYC).", "Together these used 37 vCPU-minutes."]}}